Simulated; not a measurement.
{"material": "amorphous Al₅₄B₂₆Si₂₀ oxide", "nominal_atomic_percent": {"Al": 20.77, "B": 10.0, "O": 61.54, "Si": 7.69}, "how_its_cells_were_made": "The learned potential PET-MAD-S 1.6 cooled 6 melts of about 100 atoms (starting temperature 3300 to 4400 K) at 92 to 120 K/ps, with its pressure corrected to DFT's, to 45% of their starting temperature, and then to 300 K in a few ps. VASP, in r²SCAN+rVV10 without spin, then relaxed each glass's atoms and volume at 0 K. Springs kept the hot anions from pairing. So fast a quench leaves more disorder than a real glass has, and the composition may really crystallise or unmix.", "cell": "Number 5 of 6. One cell's values scatter about the glass's.", "atoms_in_the_cell": {"Al": 22, "B": 10, "O": 62, "Si": 7}, "structure": {"method": "A learned potential's quench, last relaxed in r²SCAN+rVV10 by our DFT code.", "cubic_cell_side_angstrom": 10.562, "positions_angstrom": {"Al": [[1.05, 8.7, 0.66], [2.57, 8.77, 5.4], [7.74, 8.04, 2.68], [3.23, 0.3, 7.8], [4.26, 1.07, 4.81], [3.99, 6.32, 6.95], [1.64, 7.89, 8.25], [8.4, 5.67, 5.8], [3.89, 8.22, 9.59], [2.0, 2.98, 4.22], [7.07, 7.22, 8.24], [7.17, 1.94, 9.86], [3.73, 5.64, 4.45], [10.35, 9.41, 3.5], [2.11, 5.59, 2.26], [0.43, 5.12, 10.19], [7.77, 5.74, 0.35], [9.75, 6.65, 7.96], [10.26, 9.07, 6.15], [10.23, 6.58, 2.05], [4.28, 3.16, 6.51], [8.83, 3.35, 7.44]], "B": [[5.9, 5.17, 8.43], [0.05, 4.83, 4.25], [6.82, 3.74, 2.26], [4.4, 3.0, 9.01], [5.06, 2.98, 0.87], [3.0, 3.96, 0.21], [4.1, 10.13, 3.13], [5.82, 10.25, 6.39], [8.83, 8.01, 10.48], [6.28, 6.44, 3.75]], "O": [[3.11, 2.27, 5.42], [5.57, 2.52, 5.35], [1.95, 4.76, 0.63], [3.93, 3.67, 1.18], [1.12, 9.91, 1.94], [3.17, 3.58, 9.51], [1.24, 7.11, 1.46], [9.85, 5.73, 4.88], [9.01, 9.46, 4.96], [4.54, 0.19, 6.4], [5.47, 5.57, 4.31], [4.13, 9.22, 2.11], [5.91, 7.37, 2.69], [3.4, 9.88, 4.32], [1.73, 1.06, 8.15], [5.12, 4.1, 8.25], [0.91, 8.91, 4.8], [4.32, 7.29, 0.44], [7.82, 1.34, 4.77], [5.99, 2.75, 1.8], [0.29, 7.69, 7.07], [5.95, 8.28, 9.14], [0.38, 1.94, 1.13], [6.85, 5.58, 9.35], [7.56, 6.69, 4.08], [7.82, 3.87, 5.89], [0.48, 3.65, 4.69], [7.4, 3.58, 3.47], [8.38, 2.44, 0.45], [3.71, 4.79, 6.13], [6.74, 0.25, 10.03], [4.75, 0.74, 3.16], [4.19, 2.06, 7.97], [0.63, 6.42, 9.06], [6.54, 10.13, 7.52], [8.61, 7.48, 9.21], [9.56, 5.67, 0.66], [7.55, 2.69, 8.38], [9.23, 5.06, 7.49], [8.14, 7.13, 6.83], [6.95, 4.91, 1.57], [5.72, 6.19, 7.47], [0.45, 5.3, 2.95], [1.96, 1.66, 3.1], [9.92, 8.68, 0.21], [9.54, 7.97, 2.81], [2.11, 8.69, 9.82], [7.84, 7.55, 0.85], [5.33, 2.58, 10.13], [10.41, 3.59, 9.72], [9.99, 1.03, 9.47], [2.77, 4.47, 3.56], [10.08, 0.56, 3.29], [10.13, 2.28, 7.12], [2.49, 9.24, 7.11], [3.29, 7.06, 8.34], [6.33, 9.88, 5.2], [4.28, 10.0, 9.08], [7.49, 9.73, 2.96], [3.4, 7.17, 5.49], [10.18, 10.22, 7.36], [3.44, 6.67, 2.85]], "Si": [[0.75, 0.95, 2.34], [7.72, 10.32, 4.43], [7.13, 2.8, 4.86], [5.94, 9.92, 9.02], [4.42, 7.64, 1.98], [9.9, 2.26, 10.5], [0.13, 1.04, 7.98]]}}, "density": {"method": "The volume that VASP's r²SCAN+rVV10 gave after the learned potential's quench.", "known_error": "It was 4% from the measured density (root mean square) in 45 oxide glasses and dense films.", "g_per_cm3": 2.66}, "thermal_conductivity": {"method": "Calculated by the harmonic theory of Allen and Feldman, in r²SCAN+rVV10 without spin, by our plane-wave PAW DFT code. That relaxed the cell's atoms again at its volume, to 0.003 eV/Å, and found its force constants by perturbation theory, at 500 eV and Γ. They were interpolated to 4×4×4 wavevectors, with the long-ranged forces of the Born charges. A mode's diffusivity sums its couplings to the others by the heat flux, and we gave that sum's delta function a Gaussian's standard deviation of 1.6 meV, which is four spacings of the lower half of the modes. The modes have Bose–Einstein statistics, and the structure is frozen at every temperature. Anharmonicity, the long free paths of sound waves, any electrons' heat and a film's interfaces are left out.", "known_error": "It usually reads low, and it failed its check on films. For about 55 bulk oxide glasses at room temperature, it gave a median 0.8 of the measured value, and 0.65 to 1.1 for eight in ten. About a quarter of those were measured as diffusivities, which we multiplied by our own heat capacities. For 19 oxide and nitride films the median was 0.8 too, but that range was 0.5 to 1.6, and it predicted the changes between one laboratory's films no better than assuming none. In–Zn and In–Ga–Zn oxides read 0.45 to 0.75, and no oxide of Hf or Zr could be checked. Other temperatures are nearly unchecked, and the cold values can be much lower still, as Si₃N₄'s was at 100 K.", "at_300_k_w_per_m_k": 1.05, "along_x_y_and_z_at_300_k_w_per_m_k": [1.06, 1.01, 1.07], "by_temperature_w_per_m_k": {"100 K": 0.454, "150 K": 0.677, "200 K": 0.841, "250 K": 0.96, "300 K": 1.05, "400 K": 1.16, "500 K": 1.23, "600 K": 1.27}}, "dielectric_response": {"method": "Perturbation theory in r²SCAN+rVV10 by our DFT code, on a shifted 2×2×2 mesh, with the ions' part from the harmonic modes at Γ. One soft mode can dominate that part in a cell.", "known_error": "These weren't themselves checked against measurements. In 356 oxide cells both constants were a median 2% above those of a method in VASP, whose static constant erred by about 25% against measured oxides. That one was 1.6 to 1.8 times too high for five of nine films with much La or Zr, and only 0.4 to 0.6 of the four highest measured constants, those of Nb₂O₅, SrTa₂O₆, LaLuO₃ and a bismuth borate.", "electronic_dielectric_constant": 2.52, "static_dielectric_constant": 6.55, "mean_born_charges_e": {"Al": 2.75, "B": 2.17, "O": -1.69, "Si": 3.19}}, "run_times": ["r²SCAN+rVV10 relaxation, perturbation theory with a field and Allen–Feldman sums in our DFT code (101 atoms): 419 s on 16 vCPUs (AMD EPYC)."]}